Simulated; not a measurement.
{"formula": "Pt7InP2", "space_group": "I4/mmm", "property": "optical response and colour of a metal", "method": {"name": "r²SCAN", "program": "dft", "known_error": "In our tests on 21 metals, its reflectance near 633 nm missed the measured one by 4 percentage points in the median, but by 19 to 28 in copper, TiN and AuAl₂, and in an earlier test by 38 in VN."}, "notes": ["The spectrum is that of independent particles, without local fields or spin–orbit coupling. The free electrons' damping isn't calculated, but taken as 0.1 eV. The transitions between bands are smeared by 0.1 eV, and their lifetimes, which would smooth peaks and dips, are left out.", "A reflectance is a flat surface's at normal incidence, and the colour is that of its mirror reflection in daylight. They and ε are means over polarisations. The film is free-standing and has that mean ε, and the sunlight is AM1.5G. The sphere is far smaller than the wavelength, and a value for a range is a mean over photon energy.", "The lowest plasmon is taken as the first energy at which ε₁ rises through zero with an ε₂ under 2, or under 5 if that zero is sharp. The strongest peak of energy loss can lie far higher. Over 8 eV ε₁ often grazes zero, so the plasmon can be many eV wide, and another zero could have counted. Its energy hasn't been tested against measurement."], "values": {"unscreened_plasma_energy_of_free_electrons_eV": 4.22, "least_unscreened_plasma_energy_over_polarisations_eV": 4.12, "polarisation_of_plasmon_and_onset": "none, as they are those of the mean ε", "lowest_plasmon_eV": 19.86, "interband_onset_eV": null, "reflectance_percent": {"450 nm": 53, "550 nm": 57, "633 nm": 57, "650 nm": 58}, "permittivity_at_633_nm": {"ε1": -0.87, "ε2": 21}, "interband_ε2": {"0.5 eV": 27, "0.75 eV": 27, "1 eV": 41, "1.25 eV": 44, "1.5 eV": 33, "2 eV": 20, "3 eV": 12, "5 eV": 9.0}, "plasmonic_quality_−ε1/ε2_at_633_nm": 0.04, "colour_CIELAB": {"L*": 80, "a*": -1, "b*": 3, "C*": 4}, "sunlight_absorbed_by_an_opaque_piece_percent": 41, "daylight_through_a_10_nm_film_percent": 21, "width_of_hyperbolic_range_eV": 0.0, "absorption_of_a_small_sphere_in_water_um2_per_um3": {"400 to 700 nm": 15, "700 to 1350 nm": 3.8}, "mean_interband_ε2_from_800_to_2500_nm": 35}, "structure": {"cell": {"a": 3.954, "c": 20.078}, "sites": [["Pt", "2a", 0, 0, 0], ["Pt", "4d", 0, 0.5, 0.25], ["Pt", "8g", 0, 0.5, 0.1058], ["In", "2b", 0, 0, 0.5], ["P", "4e", 0, 0, 0.1731]], "relaxed_in": "r²SCAN", "starting_structure": "a calculated one from the Alexandria database"}, "ground_state": {"method": "r²SCAN", "program": "dft", "energy_above_hull_meV_per_atom": 59, "magnetic_order": "none"}, "notes_on_the_results": {"notes": ["The free electrons' plasma energy is 4.22 eV (4.3 across c and 4.1 along c). The mean ε₁ first rises through zero at 0.71 eV, but with an ε₂ of 33 that is too damped to count as a plasmon. The lowest zero that is sharp, or has little loss, is the plasmon at 19.86 eV.", "Up to 8 eV, the mean ε₂ of the transitions between bands has a local peak of 51 at 1.2 eV. It is already over 1 at 0.3 eV, the lowest energy that is looked at, so no onset is given. A clear window, in which it stays under 1 just above the plasmon, is looked for only where the plasmon lies under 5 eV.", "At 633 nm, by axis, ε is 4.1 + 22i across c and −11 + 18i along c. Depending on the polarisation, it reflects 52% across c and 66% along c, a contrast of 13 points by the unrounded values.", "The absorption of a small sphere of it in water has no strong, clear peak between 0.5 and 5 eV, but rises to 48 μm² per μm³ by 5 eV. The sphere's plasmon needs ε₁ near −3.5 and a small ε₂.", "From 4.98 eV to 6.62 eV, ε₁ is negative for one polarisation and positive for another, and that is the widest of several such stretches. But to count as hyperbolic it has to be larger in size than ε₂ in both, and no such range is 0.05 eV wide. Within that stretch it comes nearest at 5.24 eV, where ε is −0.87 + 8.3i across c and 1.4 + 8.6i along c."]}, "run_times": {"this_property": ["r²SCAN single point with independent-particle optics (10 atoms, 512 k-points, 159 bands, k·p interpolation between the k-points): 2.4 min on 4 vCPUs (AMD EPYC)."]}}